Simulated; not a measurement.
{"title": "La dissolved in Mo", "series": ["Guests in Mo, on the host's site", "La in elemental metals, on the host's site"], "method": "Plane-wave PAW DFT in our DFT code, in a neutral periodic cell of the ideal crystal, of fixed size, at 0 K, with no zero-point energy or spin–orbit coupling. The learned potential PET-OMat-S 1.0 proposed starting structures, and gives none of the values. r²SCAN relaxed them with quicker settings: a 2×2×2 k-mesh, a smearing of 0.2 eV, coarser grids, larger cores for a host's late metals, and plane waves that fade out around 390 eV. r²SCAN's energies are single points at those structures, on a 5×5×5 mesh (interpolated from a coarser one) with that cutoff at 450 eV and a search for lower electronic and magnetic states, and are extrapolated from a smearing of 0.1 eV to none. PBEsol, RPBE and optB86b-vdW gave single points on the coarse mesh, with spin only where r²SCAN has moments and with those structures stretched to each one's own lattice, and take r²SCAN's correction for the mesh.", "definitions": "A solution energy is that of putting one guest atom in the crystal, and is positive where that costs energy. The guest comes from double hexagonal close-packed La. A removed host atom joins the host. A relaxation volume is by how much the defect would swell a free crystal, from the cell's pressure. The strain energy is roughly what that swelling would take off the solution energy, and hasn't been taken off. A route's highest saddle includes the making of any vacancy, and so is its activation energy in equilibrium, along its easiest direction. Routes and sites that aren't listed aren't compared, and may be lower.", "known_errors": "These solution energies haven't been checked against measurements. In metals, solutes' activation energies by vacancies were on average 6% off the measured ones, and their differences 74%. That misses our mark for the differences. In tests, a final mesh 1.6 times as dense moved 9 solution energies by 0.03 eV on average (0.9% of their size, and 0.06 eV at most). Cells of twice the size moved 15 solution energies by 0.05 eV on average (1.4% of their size, and 0.19 eV at most). VASP in our DFT code's place moved 9 solution energies by 0.01 eV on average (0.3% of their size, and 0.03 eV at most).", "host": {"name": "Mo", "structure": "body-centred cubic", "space_group": "Im-3m (229)", "r²SCAN lattice constants, Å": [3.151, 3.151, 3.151], "r²SCAN bulk modulus, GPa": 273, "supercell": "108 sites, at least 13.37 Å from their images"}, "sites": {"on the Mo site": {"solution energy, eV": {"r²SCAN": 3.17, "PBEsol": 2.73, "RPBE": 3.0, "optB86b-vdW": 2.75}, "agreement": "r²SCAN, PBEsol, RPBE and optB86b-vdW put it from 2.73 to 3.17 eV, a spread of 14% of r²SCAN's value.", "in r²SCAN": {"guest's nearest atoms' distances, Å": {"Mo": [2.79, 2.79, 2.79, 2.79, 2.79, 2.79, 2.79, 2.79, 3.23, 3.23, 3.24, 3.24, 3.24, 3.24]}, "guest's Bader charge, e": 0.43, "guest's Bader volume, Å³": 17.7, "guest's moment, μB": 0.0, "relaxation volume, Å³": 8.8, "those distances in the perfect crystal, Å": {"Mo": [2.73, 2.73, 2.73, 2.73, 2.73, 2.73, 2.73, 2.73, 3.15, 3.15, 3.15, 3.15, 3.15, 3.15]}, "guest's distance from the site, Å": 0.0, "largest move of a host atom, Å": 0.09, "strain energy of the fixed cell, eV": 0.04, "atoms around the guest (x y z from it, Å)": "Mo -1.61 -1.61 -1.61; Mo -1.61 1.61 -1.61; Mo 1.61 -1.61 -1.61; Mo -1.61 -1.61 1.61; Mo 1.61 -1.61 1.61; Mo 1.61 1.61 -1.61; Mo -1.61 1.61 1.61; Mo 1.61 1.61 1.61; Mo 0.00 -3.23 0.00; Mo 0.00 3.23 0.00; Mo -3.24 0.00 0.00; Mo 0.00 0.00 -3.24; Mo 3.24 0.00 0.00; Mo 0.00 0.00 3.24"}}}, "compared": {"each route's highest saddle over the guest on its lowest site, eV": {"by vacancies": {"r²SCAN": 4.03, "PBEsol": 3.91, "RPBE": 3.59, "optB86b-vdW": 3.75}}}, "run_times": ["r²SCAN relaxation of the perfect supercell, in our DFT code (108 atoms): 127 s on 16 vCPUs (AMD EPYC).", "r²SCAN single points at the full cutoff, on the fine mesh with a search for lower electronic states, and on the coarse mesh, in our DFT code (108 atoms): 882 s on 16 vCPUs (AMD EPYC).", "single points in PBEsol, RPBE, optB86b-vdW, in our DFT code (108 atoms): 174 s on 8 vCPUs (AMD EPYC).", "relaxations of a reference crystal or molecule in each functional, in our DFT code, 4 runs (1 to 4 atoms): 5 to 47 s each on 8 vCPUs (AMD EPYC).", "a search for single sites' forms with the learned potential PET-OMat-S 1.0, which only proposes structures (108 atoms): 56 s on 4 vCPUs (AMD EPYC).", "r²SCAN relaxations of one site, in our DFT code (108 atoms): 146 s on 8 vCPUs (AMD EPYC).", "r²SCAN single points at the full cutoff, on the fine mesh with a search for lower electronic states, and on the coarse mesh, in our DFT code (108 atoms): 54 s on one H100.", "single points in PBEsol, RPBE, optB86b-vdW, in our DFT code (108 atoms): 14 s on one H100."]}